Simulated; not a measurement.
{"formula": "AgNp4O12", "space_group": "P-1", "property": "magnetic ground state among collinear orders", "method": {"name": "r²SCAN", "program": "dft", "known_error": "On compounds of Ce, Yb and the actinides in our tests, it told rightly whether a magnet has a net moment or is an antiferromagnet in 29 of 41, and gave moments to 30 of 43 that have no magnetic order."}, "notes": ["The moments are spins alone, and a site's is that within a sphere whose radius is about 0.4 of its atom's shortest bond.", "A label such as Np2 counts that element's sites, in the structure's order.", "The values with spin–orbit coupling rest on a further run, with no atom moved and the spins started along c. All the others leave it out. A small change in an actinide's spin doesn't show that the coupling matters little.", "A partly filled 5f shell has several states in r²SCAN, and a calculation can end in one that is up to 0.1 eV per atom above the lowest, with another gap and another ranking of the magnetic orders. An order of the 5f electrons can distort a crystal far more here than it really does: in our tests it strained a cubic one by 3.5%.", "The moments on neptunium are the spins alone, without the orbital moment, which opposes the spin and is usually as large or larger. The real moments on neptunium, and their order, may be quite different, or they may vanish.", "The fillings of the 5f orbitals in these states weren't compared, so some of the difference between them may not be a coupling of the spins.", "r²SCAN puts the filled 5f levels of neptunium too high and the empty ones too low, so the real gap may be much wider than r²SCAN's, as it was by 1.5 to 2 eV in our tests of three dioxides.", "With spin–orbit coupling a gap in r²SCAN is usually too narrow, so it needn't be nearer the real one than the gap without."], "caution": "Some of these results are doubtful; see the notes after them.", "values": {"magnetic_order": "ferrimagnetic", "kind_of_order_is_decided_in_this_method": true, "net_moment_μB_per_formula_unit": 1.0, "magnetisation_T": 0.042, "site_moments_μB": {"Np2": -0.94, "Np3": -0.92, "Np4": 1.62, "Np1": 0.94, "O2": 0.04, "O5": 0.04, "O6": -0.07, "O4": -0.04}, "with_spin_orbit": {"sizes_of_spin_moments_μB": {"Np": {"from": 0.85, "to": 1.49}}, "net_spin_moment_μB_per_formula_unit": 0.91}, "without_it_on_the_same_k_points": {"sizes_of_spin_moments_μB": {"Np": {"from": 0.92, "to": 1.62}}, "net_spin_moment_μB_per_formula_unit": 1.0}, "list_of_orders_from_another_structure_or_filling": [{"order": "parallel spins", "energy_meV_per_magnetic_atom": 0}, {"order": "spins opposed in 1/3 of the Np–Np pairs at 4.08 Å and 2/3 at 5.77 Å", "energy_meV_per_magnetic_atom": 3.5}, {"order": "spins opposed in half of the Np–Np pairs at 4.08 Å and half at 5.77 Å", "energy_meV_per_magnetic_atom": 4.1}, {"order": "spins opposed in 1/6 of the Np–Np pairs at 4.08 Å and 1/3 at 5.77 Å", "energy_meV_per_magnetic_atom": 7.7}, {"order": "the ground state's order (spins opposed in 2/3 of the Np–Np pairs at 4.08 Å and 2/3 at 5.77 Å)", "energy_meV_per_magnetic_atom": 11.5}, {"order": "spins opposed in all of the Np–Np pairs at 4.08 Å and none at 5.77 Å", "energy_meV_per_magnetic_atom": 36}]}, "structure": {"cell": {"a": 7.061, "b": 7.102, "c": 7.108, "alpha": 109.11, "beta": 109.24, "gamma": 108.52}, "sites": [["Ag", "1a", 0, 0, 0], ["Np", "1b", 0, 0, 0.5], ["Np", "1c", 0, 0.5, 0], ["Np", "1d", 0.5, 0, 0], ["Np", "1h", 0.5, 0.5, 0.5], ["O", "2i", 0.0304, 0.727, 0.2733], ["O", "2i", 0.1854, 0.4076, 0.1844], ["O", "2i", 0.202, 0.9924, 0.7998], ["O", "2i", 0.2629, 0.2147, 0.5341], ["O", "2i", 0.3238, 0.7784, 0.0478], ["O", "2i", 0.4596, 0.7231, 0.6905]], "relaxed_in": "r²SCAN", "starting_structure": "a calculated one from the Alexandria database"}, "ground_state": {"method": "r²SCAN", "program": "dft", "energy_above_hull_meV_per_atom": 6}, "notes_on_the_results": {"notes": ["By their coarse meshes of k-points, the list's energies can be several meV off.", "The runs in the list of orders had another structure, spin state or filling of the orbitals than the ground state, so their energies don't measure the coupling of its spins.", "The crystal's relaxation began in space group I4/mmm with 17 atoms in the primitive cell, and didn't keep that symmetry.", "Spins are opposed in all of the Np1–Np3 pairs at 4.10 Å and in all of the Np2–Np4 pairs at 4.10 Å. The pairs that O bridges at over 140° are Np–O–Np at 4.10 Å (149 to 150°) and 4.12 Å (162 to 163°), all opposed; and Np–O–Np at 4.14 Å (159 to 161°), all parallel.", "This is the lowest state found from 11 collinear starts. The list's distances and energies, per Np, are from rougher runs with fewer k-points, on the structure to which parallel spins first relaxed. With the two compared states relaxed and with the full k-points, this state lies 30 meV per Np below parallel spins. The list leaves out further states, from +16.3 up.", "This order ends lower than in the list, after a relaxation that strains the crystal by up to 2.9% and shifts atoms by up to 0.24 Å.", "Parallel spins gain 151 meV per Np by a distortion that changes the crystal's symmetry, to which an opposed order led, and the comparison allows for that. Much of that gain may come from another filling of the f orbitals, and not from the atoms' moves."]}}